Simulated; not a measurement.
{"formula": "SrInAsO", "space_group": "P6_3mc", "property": "Seebeck coefficient against doping and temperature", "of": {"carriers": "holes"}, "method": {"name": "Boltzmann equation at a constant relaxation time, on r²SCAN's bands with spin–orbit coupling", "program": "The DFT code and BoltzTraP2 26.3.1", "known_error": "In our only tests with gaps over 1 eV in r²SCAN, on three oxides and TiCoSb, whose gaps reach 2.2 eV, it fell short of all 14 measured coefficients, typically by a third. Our checks add no k-points between the lines that a note describes, so a value can occasionally be off by several times what they show, above all where many bands cross near an edge, as in a supercell."}, "notes": ["Each mass is that of one parabolic band with as many holes and the same conductivity or Seebeck coefficient.", "While one sign of carrier conducts, the coefficient depends on how the relaxation time changes with energy, and not on its length. The second set of values has scattering in proportion to the density of states, which in doped crystals missed measurements by more, nearly always falling short, and sometimes had the wrong sign.", "Doping only moves the Fermi level in the static crystal's bands, which is crude at 10²¹ per cm³. Phonon drag and polarons are left out, and whether the crystal can be so doped or so heated isn't calculated.", "The remaining notes are on the crystal's structure and ground state.", "The gap of an oxide of Zn, Cd, In or tetravalent Sn in r²SCAN is often half the real one."], "caution": "Some of these results are doubtful; see the notes after them.", "structure": {"cell": {"a": 4.184, "c": 12.24}, "sites": [["Sr", "2b", "1/3", "2/3", 0], ["In", "2a", 0, 0, 0.224], ["As", "2b", "1/3", "2/3", 0.3059], ["O", "2a", 0, 0, 0.0539]], "relaxed_in": "r²SCAN", "starting_structure": "a guess, made by putting other elements into another crystal's structure, and relaxing or resizing it with learned potentials"}, "values": {"net_doping_per_cm3": [1e+18, 1e+19, 1e+20, 1e+21], "seebeck_coefficient_microvolt_per_K": {"300 K": [401, 214, 89, 41], "600 K": [528, 335, 171, 74], "900 K": [611, 415, 235, 99]}, "seebeck_coefficient_with_scattering_by_density_of_states_microvolt_per_K": {"300 K": [330, 143, 23, 29], "600 K": [435, 241, 82, 50], "900 K": [508, 314, 140, 65]}, "seebeck_coefficient_by_axis_microvolt_per_K": {"a": {"300 K": [400, 214, 89, 42], "600 K": [529, 335, 172, 75], "900 K": [612, 416, 236, 100]}, "c": {"300 K": [413, 225, 83, 15], "600 K": [522, 327, 154, 36], "900 K": [584, 389, 203, 60]}}, "conductivity_over_relaxation_time_1e18_per_ohm_m_s": {"300 K": [0.082, 0.76, 5.3, 37], "600 K": [0.057, 0.56, 4.7, 37], "900 K": [0.047, 0.47, 4.3, 37]}, "conductivity_over_relaxation_time_by_axis_1e18_per_ohm_m_s": {"a": {"300 K": [0.12, 1.1, 7.7, 54], "600 K": [0.084, 0.81, 6.9, 55], "900 K": [0.069, 0.68, 6.3, 54]}, "c": {"300 K": [0.0069, 0.066, 0.49, 2.1], "600 K": [0.005, 0.049, 0.4, 2.0], "900 K": [0.0038, 0.038, 0.33, 1.9]}}, "undoped_seebeck_coefficient_microvolt_per_K": {"600 K": -560, "900 K": -407}, "undoped_seebeck_coefficient_with_scattering_by_density_of_states_microvolt_per_K": {"600 K": -1051, "900 K": -723}, "undoped_seebeck_coefficient_by_axis_microvolt_per_K": {"a": {"600 K": -490, "900 K": -360}, "c": {"600 K": -1062, "900 K": -748}}, "undoped_conductivity_over_relaxation_time_1e18_per_ohm_m_s": {"600 K": 9.4e-06, "900 K": 0.0012}, "undoped_conductivity_over_relaxation_time_by_axis_1e18_per_ohm_m_s": {"a": {"600 K": 1.2e-05, "900 K": 0.0016}, "c": {"600 K": 3.4e-06, "900 K": 0.00045}}, "undoped_carriers_of_each_sign_per_cm3": {"600 K": 41000000000000.0, "900 K": 6000000000000000.0}, "fermi_level_below_the_valence_band_top_eV": {"300 K": [-0.06, 0.01, 0.11, 0.36], "600 K": [-0.19, -0.06, 0.08, 0.35], "900 K": [-0.34, -0.16, 0.03, 0.34]}, "conductivity_mass_in_electron_masses": {"300 K": [0.34, 0.37, 0.53, 0.76], "600 K": [0.49, 0.5, 0.6, 0.76], "900 K": [0.6, 0.6, 0.65, 0.77]}, "seebeck_mass_in_electron_masses": {"300 K": [0.49, 0.5, 0.68, 1.4], "600 K": [0.66, 0.67, 0.8, 1.3], "900 K": [0.83, 0.84, 0.93, 1.2]}, "highest_power_factor_over_relaxation_time_1e10_W_per_m_K2_s": {"300 K": 6.4, "600 K": 21, "900 K": 37}, "doping_at_that_power_factor_per_cm3": {"300 K": 9e+20, "600 K": 8e+20, "900 K": 7e+20}, "seebeck_coefficient_at_that_power_factor_microvolt_per_K": {"300 K": 44, "600 K": 84, "900 K": 117}, "with_a_coefficient_of_at_least_100_microvolt_per_K": {"highest_power_factor_over_relaxation_time_1e10_W_per_m_K2_s": {"300 K": 4.2, "600 K": 19}, "doping_at_that_power_factor_per_cm3": {"300 K": 7e+19, "600 K": 5e+20}, "seebeck_coefficient_at_that_power_factor_microvolt_per_K": {"300 K": 100, "600 K": 101}}, "gap_of_these_bands_eV": 1.31}, "ground_state": {"method": "r²SCAN", "program": "dft", "energy_above_hull_meV_per_atom": 1, "magnetic_order": "none"}, "notes_on_the_results": {"notes": ["The bands have a gap of 1.31 eV, against a gap of 1.41 eV without spin–orbit coupling.", "The sums count the calculated bands' states within 1.2 eV of the band edges, with BoltzTraP2's limit on the Fermi function's argument (fd._FD_XMAX) set to 60. For the second set, our script finds the mean squared velocity at each energy in bins of 0.005 meV, on up to eight randomly shifted k-meshes.", "BoltzTraP2 interpolated the bands from 119 k-points that symmetry leaves distinct, and misses further points near the edges by about 1 meV. The crystal's lattice planes lie up to 12.2 Å apart, so each k-point near a band edge was put on a line of 12 across the zone, at right angles to those planes. As a check, the sums were repeated with lines of half as many, and with a Fourier series that is smoother from one line to the next, each time with other random shifts. That changes the given tables of Seebeck coefficients and conductivities by 3% or less, with a coefficient's size taken as at least 86 μV/K and at most 500.", "The undoped values hang on the gap, and the coefficient above all on the assumption that electrons and holes have the same relaxation time. At 600 and 900 K they hold only for a perfect crystal, since a real one's defects can outnumber so few carriers. At 300 K so few carriers cross the gap that they aren't given.", "The values without an axis are for grains of all orientations side by side. It can conduct under 5% as well along c as it does at best, so the coefficient there is of little use, and a few carriers of the other sign can set it.", "The highest power factor is sought among the dopings of 10¹⁷ to 10²¹ per cm³ that give the coefficient the carriers' own sign, and leave the Fermi level within 0.5 eV of the gap. At 300 and 600 K its coefficient is under 100 μV/K in size, so the carriers' own conduction of heat would leave a poor thermoelectric."]}, "run_times": {"this_property": ["r²SCAN+SOC single point with band energies, 3 runs (8 atoms, 72 k-points): from 8 s (bands at 24 k-points) to 17 s (bands at 17 k-points) on 16 vCPUs, summing to 41 s.", "r²SCAN+SOC single point with band energies (8 atoms, 72 k-points, bands at 9 k-points): 27 s on 4 vCPUs (Intel Xeon).", "r²SCAN+SOC single point with band energies (8 atoms, 72 k-points, bands at 55 k-points): 75 s on 4 vCPUs (Intel Xeon).", "BoltzTraP2, band interpolation and Boltzmann transport, 3 runs (8 atoms, 14 bands): from 20 s to 41 s (both of those: 119 irreducible k-points) on 4 vCPUs (AMD EPYC), summing to 92 s.", "Together these used 24 vCPU-minutes."]}}